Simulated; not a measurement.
{"formula": "Tl5AtBr8", "space_group": "I-4", "property": "electric field gradients and quadrupole couplings", "method": {"name": "r²SCAN+rVV10", "program": "dft", "known_error": "In our tests on 74 crystals, 83 quadrupole couplings of various elements lay typically 10% from the measured ones, and within 25% four times in five, though small ones can be far off."}, "notes": ["The gradients are for atoms at rest. Vzz is the tensor's principal value of largest size. A coupling is the size of eQVzz/h, for the isotope's tabulated quadrupole moment Q (Stone, IAEA, INDC(NDS)-0833, 2021). A site's number counts its element's sites in the structure's order.", "Spin–orbit coupling is left out, which can move the gradients at and beside Tl and At. In our tests it moved some heavy elements' by next to nothing, and Bi's in Bi₂Se₃ by over half.", "We haven't compared a gradient at Tl1, Tl2 and At with measurement, so the known error doesn't cover it.", "The remaining notes are on the crystal's structure and ground state.", "Nearly all the compounds of At from which the hull is built are copies of like elements' compounds, so a missing competing phase is likelier than usual.", "Spin–orbit coupling, left out unless a result names it, is strong in At. In our r²SCAN tests it raised four astatides' formation energies by 0.2 eV per At atom, lowered KAtF₄'s by as much, and narrowed the astatides' gaps by up to 0.9 eV.", "The ground state's two gaps alone don't show whether spin–orbit coupling has inverted the bands.", "Without spin–orbit coupling, the gap in r²SCAN+rVV10 of a halide of Tl or Pb is typically about 10% too narrow.", "With spin–orbit coupling a gap in r²SCAN+rVV10 is usually too narrow, unless the bands are inverted, so it needn't be nearer the real one than the gap without."], "structure": {"cell": {"a": 9.529, "c": 10.461}, "sites": [["Tl", "2a", 0, 0, 0], ["Tl", "8g", 0.112, 0.2676, 0.6033], ["At", "2c", 0, 0.5, 0.25], ["Br", "8g", 0.0559, 0.2159, 0.2615], ["Br", "8g", 0.0814, 0.3109, 0.9043]], "relaxed_in": "r²SCAN+rVV10", "starting_structure": "a guess, made by putting other elements into another crystal's structure, with its cell estimated from like compounds, by learned potentials and a fit to DFT's volumes"}, "values": {"sites": {"Tl1": {"Vzz_1e21_V_per_m2": 8.06, "asymmetry": 0.0}, "Tl2": {"Vzz_1e21_V_per_m2": -8.06, "asymmetry": 0.45}, "At": {"Vzz_1e21_V_per_m2": -366, "asymmetry": 0.0}, "Br1": {"Vzz_1e21_V_per_m2": 47.0, "asymmetry": 0.11, "Vzz_axis": "at right angles to c (towards a neighbouring At)", "isotope": "79Br", "quadrupole_coupling_size_MHz": 350, "highest_NQR_line_MHz": 176}, "Br2": {"Vzz_1e21_V_per_m2": 4.58, "asymmetry": 0.59, "Vzz_axis": "at 40° to its shortest bond (to Tl)", "isotope": "79Br", "quadrupole_coupling_size_MHz": 34.2, "highest_NQR_line_MHz": 18.1}}}, "ground_state": {"method": "r²SCAN+rVV10", "program": "dft", "energy_above_hull_meV_per_atom": 25, "magnetic_order": "none"}, "notes_on_the_results": {"notes": ["By Löwdin's projections, Br1's p orbital along the axis of Vzz holds 1.50 electrons, and the two across it 1.88 each on average; Br2's p orbital along the axis of Vzz holds 1.76 electrons, and the two across it 1.81 each on average. These counts move charge from anions to cations, so they compare only between sites with like neighbours, and to about 0.03 electron. In our tests such counts followed large changes of a gradient, but not always those of about 10%."]}, "run_times": {"this_property": ["r²SCAN+rVV10 single point with electric field gradients (14 atoms, 96 k-points): 18 s on 16 vCPUs (Intel Xeon).", "r²SCAN+rVV10 single point (14 atoms, 96 k-points): 18 s on 16 vCPUs (Intel Xeon).", "Together these used 9.6 vCPU-minutes."]}}